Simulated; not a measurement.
{"title": "On HfF₄(100) with one added HfF₄ unit, one Hf atom takes 4 HCOO in exchange for the surface's halide", "sort": "ligand exchange", "process": "A model of a step in thermal atomic layer etching. Materials and reagents are varied systematically, so this pair needn't be a known or workable etch.", "surface": "HfF₄(100) with one added HfF₄ unit. The reacting atom is the added Hf. As prepared it has 6 F as neighbours, of which 2 F are terminal. But the starting surface here is a rebuilt form that a search found, 0.09 eV below the prepared one in r²SCAN+rVV10, in which the Hf atom has 6 F as neighbours.", "notation": "Each energy is that of its equation's right side less the left, so it's negative where energy is released. What isn't in square brackets is a gas.", "series": [{"series": "On fluorides and fluorinated surfaces, a metal atom takes 4 HCOO in exchange for the surface's halide", "what_changes": "the surface", "here": "HfF₄(100) with one added HfF₄ unit"}, {"series": "On surfaces of HfF₄, a metal atom takes 4 HCOO in exchange for the surface's halide", "what_changes": "the face or the site", "here": "HfF₄(100) with one added HfF₄ unit"}, {"series": "On HfF₄(100) with one added HfF₄ unit, one Hf atom takes 4 of an anionic ligand in exchange for the surface's halide", "what_changes": "the ligand", "here": "HCOO"}, {"series": "On HfF₄(100) with one added HfF₄ unit, one Hf atom takes one HCOO after another", "what_changes": "their number", "here": 4}, {"series": "On fluorides and fluorinated surfaces, a metal atom takes as many HCOO as its valence", "what_changes": "the surface", "here": "HfF₄(100) with one added HfF₄ unit"}], "method": {"slab": "The slab was cut from the crystal, at r²SCAN+rVV10's lattice, as a stoichiometric and nonpolar one whose ending the learned potential PET-MAD chose. Both its sides were relaxed in r²SCAN+rVV10 before its lowest atoms were held. One formula unit was then put on top, in the lowest place that the potential found, as a model of a rough surface. A search with that potential then led to a lower form of its top, which DFT confirmed and relaxed. For this record DFT relaxed all but the 54 held atoms of the slab's 165 (Hf₃₃F₁₃₂), in a periodic cell of 12.51 by 12.51 Å at 104° (1.52 nm²) that is 35 Å high.", "dft": "Plane-wave PAW DFT in our DFT code, with a cutoff of 570 eV (around which the plane waves fade out), the Γ point alone, Gaussian smearing of 0.02 eV and a dipole correction. Each gas is one molecule in a box, at the same cutoff. Structures were converged on r²SCAN+rVV10's own forces, to 0.03 eV/Å unless a doubt says otherwise, by our optimiser, in which a learned potential only chooses the next point. Each energy is then a single point with a search for lower electronic states, magnetic ones included. The values in HSE06-D3(BJ), rev-vdW-DF2, RPBE and ωB97M-V are such single points on r²SCAN+rVV10's structures, and not those methods' own minima or saddles. RPBE has no dispersion term, so can put a state that dispersion binds, as it does a large adsorbed molecule, far too high.", "search": "Each changed surface was searched with the potential PET-MAD-S 1.6, learned from r²SCAN without spin, with D3(BJ) added, in 432 to 624 relaxations from random starts, short hot dynamics, ligands placed anew and hops of anions. Only forms in which every ligand is whole and bonded to the reacting atom, and no other metal atom has moved by over 1.6 Å, were counted. Those counts include a deeper search, from new starts and with more moves of anions, for the surface with 3 HCOO on its Hf atom and 3 F fewer, the surface with 4 HCOO on its Hf atom and 4 F fewer and the surface without its Hf atom and 4 F. For the surface with 4 HCOO on its Hf atom and 4 F fewer, DFT also relaxed a form that was found from another start, or on the matching slab of Zr. The vacancy was also searched without the limit on moves, which gained 0.1 eV at most. More starts were then made from these states' forms and their relatives' (with other ligands, or more or fewer, on this slab or a like one), and most were first relaxed and ranked with a second learned potential. Such a start led DFT to the given form of [the starting surface]. This record's counts and times leave out that ranking, and the starts that weren't kept. Molecules' shapes and spins were searched with the learned potential OrbMol-v2. DFT relaxed the lowest one or few of each, and its own lowest is given. A lower form may exist.", "crystal": "The bulk crystal is HfF₄ in the space group C2/c, relaxed in r²SCAN+rVV10, with a 3×3×4 mesh of k-points."}, "known_errors": ["This sort missed our check against the temperatures at which chlorosilanes and TiCl₄ begin to etch fluoride powders, which tests only an order. Over 17 cases, the energy of an atom's whole removal from one flat face in r²SCAN+rVV10 put 28 of 38 like pairs (74%) in the measured order, where the mark was 75% and chance gives 50%. Those cases rest on seven slabs, and no other ligand or sort of surface was tested.", "A search with twice the effort and another seed led DFT to a form of one of the changed surfaces over 0.1 eV lower in 11 of 46 repeated cases (by up to 1.33 eV). Those repeats were made without any deeper search. On halides, slabs with 1.5 to 2.1 times the atoms changed 12 cases' energies by 0.076 eV on average (2.1% of their mean size), and by at most 0.22. VASP, on the same structures and where it found the same total moments, changed 26 cases' energies by 0.035 eV on average (1.3% of their mean size), and by at most 0.18. A finer k-mesh changed 24 cases' energies by 0.007 eV on average (0.2% of their mean size), and by at most 0.08.", "With two or more ligands on the atom, one search alone can miss a far lower form. ", "Molecules and crystals passed our check of the changes between like cases, against measured or tabulated enthalpies, which include the vibrations that these energies lack. r²SCAN+rVV10's mean errors, with their shares of the enthalpies' mean size, were 0.17 eV (5%) for 19 sublimations of halides, 0.10 eV (9%) for 13 gaseous dimers and adducts, 0.31 eV (33%) for 9 gas reactions that each exchange two to four F for Cl (half of it from InF₃ alone) and 0.33 eV (35%) for 4 reactions that form gaseous acetylacetonates. In the first two groups its values mostly lie above the enthalpies. On r²SCAN+rVV10's structures the four shares were 4, 8, 50 and 52% in HSE06-D3(BJ); 11, 10, 39 and 46% in rev-vdW-DF2; 43, 42, 41 and 53% in RPBE; 4, 5, 35 and 24% in ωB97M-V.", "Energies are electronic ones, extrapolated to no smearing, with no zero-point, thermal or entropy terms and no spin–orbit coupling. They hold for this slab and coverage, and the slab's size wasn't varied for this case.", "These are differences between minima. No barrier was calculated, nor any decomposition of the ligands, and each gas is the one written molecule, though some would condense or form larger ones."], "values": [{"quantity": "energy to take up the last ligand from its acid", "definition": "[the surface with 3 HCOO on its Hf atom and 3 F fewer] + HCOOH → [the surface with 4 HCOO on its Hf atom and 4 F fewer] + HF", "eV": {"r²SCAN+rVV10": 0.12, "HSE06-D3(BJ)": 0.14, "rev-vdW-DF2": 0.16, "RPBE": 0.65, "ωB97M-V": 0.09}, "agreement": "The 4 methods with dispersion agree on the sign, and span 0.07 eV, or 58% of r²SCAN+rVV10's value. RPBE, without dispersion, has the same sign as r²SCAN+rVV10."}, {"quantity": "energy for the atom to leave with its ligands", "definition": "[the surface with 4 HCOO on its Hf atom and 4 F fewer] → [the surface without its Hf atom and 4 F] + Hf(HCOO)₄", "eV": {"r²SCAN+rVV10": 3.87, "HSE06-D3(BJ)": 3.55, "rev-vdW-DF2": 3.1, "RPBE": 0.56, "ωB97M-V": 4.03}, "agreement": "The 4 methods with dispersion agree on the sign, and span 0.93 eV, or 24% of r²SCAN+rVV10's value. RPBE, without dispersion, has the same sign as r²SCAN+rVV10."}, {"quantity": "energy for the atom to leave as its plain halide", "definition": "[the starting surface] → [the surface without its Hf atom and 4 F] + HfF₄", "eV": {"r²SCAN+rVV10": 2.21, "HSE06-D3(BJ)": 1.61, "rev-vdW-DF2": 1.27, "RPBE": -0.78, "ωB97M-V": 2.27}, "agreement": "The 4 methods with dispersion agree on the sign, and span 1.00 eV, or 45% of r²SCAN+rVV10's value. RPBE, without dispersion, has the opposite sign to r²SCAN+rVV10."}, {"quantity": "energy of the whole removal from this site", "definition": "[the starting surface] + 4 HCOOH → [the surface without its Hf atom and 4 F] + Hf(HCOO)₄ + 4 HF", "eV": {"r²SCAN+rVV10": 2.8, "HSE06-D3(BJ)": 2.34, "rev-vdW-DF2": 2.18, "RPBE": 0.93, "ωB97M-V": 2.75}, "agreement": "The 4 methods with dispersion agree on the sign, and span 0.62 eV, or 22% of r²SCAN+rVV10's value. RPBE, without dispersion, has the same sign as r²SCAN+rVV10."}, {"quantity": "energy of the whole removal from the bulk crystal", "definition": "[one Hf atom's share of the bulk crystal] + 4 HCOOH → Hf(HCOO)₄ + 4 HF", "eV": {"r²SCAN+rVV10": 3.32, "HSE06-D3(BJ)": 3.12, "rev-vdW-DF2": 2.89, "RPBE": 2.19, "ωB97M-V": 3.25}, "agreement": "The 4 methods with dispersion agree on the sign, and span 0.43 eV, or 13% of r²SCAN+rVV10's value. RPBE, without dispersion, has the same sign as r²SCAN+rVV10."}], "notes": ["HSE06-D3(BJ), rev-vdW-DF2 and above all RPBE put the prepared surface below the rebuilt one, which shifts their values wherever only one side is rebuilt."], "states": {"about": "All of these are r²SCAN+rVV10's, unless a key names another method. An atom's number is its place in the cell, and a bonded neighbour is any atom within about 1.3 times the sum of the covalent radii. A slab's gap and edges are those of the whole thin slab at its k-points, surface states and underside included, so they aren't the material's own. Where a molecule has no bound empty level, its LUMO is a state of its box. The dipole is the whole cell's, and is positive where its positive end is on top. Numbers differ from state to state. Positions are those of the reacting atom, its ligands and their bonded neighbours, or of the atoms around a vacancy, with the vacuum along +z.", "each": [{"state": "the starting surface", "formula": "Hf₃₃F₁₃₂", "other_starts_relaxed_by_dft_lie_higher_by_eV": [0.09], "bonded_neighbours_Å": {"Hf161": "F165 1.88, F150 1.98, F163 2.03, F162 2.05, F144 2.06, F164 2.07"}, "bonds_that_tie_it_to_the_surface_Å": {"Hf161": [1.98, 2.03, 2.05, 2.06, 2.07]}, "bader_charges_e": {"Hf161": 2.91}, "gap_eV": {"r²SCAN+rVV10": 5.83, "HSE06-D3(BJ)": 7.43}, "band_edges_from_the_vacuum_eV": {"r²SCAN+rVV10": {"highest_filled": -10.15, "lowest_empty": -4.32}, "HSE06-D3(BJ)": {"highest_filled": -11.32, "lowest_empty": -3.89}}, "dipole_e_Å": 0.37, "positions_Å": "F144 2.66 -0.51 17.29; F150 2.11 -2.61 18.68; Hf161 2.89 -0.89 19.29; F162 3.44 1.08 19.09; F163 0.98 -0.21 19.30; F164 4.79 -1.47 18.71; F165 3.14 -1.11 21.14"}, {"state": "the surface with 3 HCOO on its Hf atom and 3 F fewer", "formula": "Hf₃₃C₃H₃O₆F₁₂₉", "other_starts_relaxed_by_dft_lie_higher_by_eV": [0.06, 0.24, 0.29], "bonded_neighbours_Å": {"Hf160": "F143 1.88, F149 2.04, F161 2.11, F144 2.19, O173 2.16, O165 2.16, O169 2.17"}, "bonds_that_tie_it_to_the_surface_Å": {"Hf160": [2.04, 2.11, 2.19]}, "ligands'_bonds_to_metal_atoms_Å": ["HCOO: O163–Hf24 2.08, O165–Hf160 2.16", "HCOO: O167–Hf29 2.03, O169–Hf160 2.17", "HCOO: O171–Hf32 2.09, O173–Hf160 2.16"], "rise_from_its_starting_place_Å": 0.62, "bader_charges_e": {"Hf160": 2.87, "O163": -1.27, "O165": -1.25, "O167": -1.28, "O169": -1.25, "O171": -1.26, "O173": -1.26, "sum over the ligands": -1.97}, "gap_eV": {"r²SCAN+rVV10": 5.17, "HSE06-D3(BJ)": 6.55}, "dipole_e_Å": 0.98}, {"state": "the surface with 4 HCOO on its Hf atom and 4 F fewer", "formula": "Hf₃₃C₄H₄O₈F₁₂₈", "other_starts_relaxed_by_dft_lie_higher_by_eV": [0.12, 0.18, 0.19, 0.24, 0.37, 0.46, 0.53], "bonded_neighbours_Å": {"Hf160": "F161 1.90, F144 2.08, F147 2.12, O166 2.11, O174 2.15, O162 2.15, O172 2.22"}, "bonds_that_tie_it_to_the_surface_Å": {"Hf160": [2.08, 2.12]}, "ligands'_bonds_to_metal_atoms_Å": ["HCOO: O162–Hf160 2.15, O164–Hf29 2.06", "HCOO: O166–Hf160 2.11, O168–Hf32 2.14", "HCOO: O170–Hf24 2.02, O172–Hf160 2.22", "HCOO: O174–Hf160 2.15, O176–Hf25 2.14"], "rise_from_its_starting_place_Å": 0.84, "bader_charges_e": {"Hf160": 2.87, "O162": -1.25, "O164": -1.27, "O166": -1.27, "O168": -1.26, "O170": -1.29, "O172": -1.25, "O174": -1.27, "O176": -1.24, "sum over the ligands": -2.66}, "gap_eV": {"r²SCAN+rVV10": 5.04, "HSE06-D3(BJ)": 6.4}, "band_edges_from_the_vacuum_eV": {"r²SCAN+rVV10": {"highest_filled": -8.52, "lowest_empty": -3.48}, "HSE06-D3(BJ)": {"highest_filled": -9.41, "lowest_empty": -3.01}}, "dipole_e_Å": 1.09, "positions_Å": "Hf24 2.94 2.73 17.81; Hf25 -0.55 0.48 17.86; Hf29 5.73 -1.91 16.99; Hf32 2.27 -4.12 17.06; F144 4.30 -1.14 18.41; F147 2.17 -2.87 18.71; Hf160 3.43 -1.91 20.13; F161 2.60 -1.98 21.84; O162 5.50 -2.07 20.69; C163 6.58 -2.13 20.06; O164 6.68 -2.19 18.80; H165 7.51 -2.15 20.62; O166 3.80 -3.98 20.35; C167 3.67 -5.09 19.76; O168 3.20 -5.27 18.61; H169 4.00 -5.98 20.30; O170 3.66 1.72 19.42; C171 4.21 1.25 20.46; O172 4.12 0.08 20.85; H173 4.80 1.95 21.06; O174 1.77 -0.63 19.64; C175 0.89 -0.15 20.40; O176 -0.15 0.40 19.96; H177 1.03 -0.20 21.49"}, {"state": "HCOOH", "formula": "CH₂O₂", "bonded_neighbours_Å": {"H1": "O2 0.97"}, "bader_charges_e": {"H1": 0.59, "O4": -1.21}}, {"state": "HF", "formula": "HF", "bonded_neighbours_Å": {"H1": "F2 0.92"}, "bader_charges_e": {"H1": 0.72, "F2": -0.72}}, {"state": "the surface without its Hf atom and 4 F", "formula": "Hf₃₂F₁₂₈", "other_starts_relaxed_by_dft_lie_higher_by_eV": [0.29], "bonded_neighbours_Å": {"F144": "Hf24 1.88", "F149": "Hf32 1.87", "F160": "Hf29 1.87", "Hf24": "F144 1.88, F145 1.91, F123 2.11, F118 2.12, F132 2.16, F117 2.19, F133 2.23", "Hf25": "F143 1.87, F133 2.01, F119 2.02, F110 2.02, F124 2.04, F116 2.11", "Hf32": "F149 1.87, F111 2.06, F138 2.06, F135 2.07, F115 2.09, F140 2.13, F137 2.18", "Hf27": "8 F at 2.06 to 2.13"}, "gap_eV": {"r²SCAN+rVV10": 6.04, "HSE06-D3(BJ)": 7.61}, "dipole_e_Å": 0.0, "positions_Å": "Hf24 2.93 2.69 17.87; Hf25 -0.49 0.46 17.83; Hf27 2.47 -0.37 15.09; Hf32 2.19 -4.04 16.97; F144 3.65 1.93 19.43; F149 2.15 -3.84 18.83; F160 5.85 -2.02 18.85"}, {"state": "Hf(HCOO)₄", "formula": "HfC₄H₄O₈", "other_starts_relaxed_by_dft_lie_higher_by_eV": [0.0], "bonded_neighbours_Å": {"Hf1": "8 O at 2.19 to 2.20, C11 2.55, C7 2.55, C15 2.55, C3 2.55"}, "bader_charges_e": {"Hf1": 2.75, "O2": -1.24, "O4": -1.22, "O6": -1.22, "O8": -1.24, "O10": -1.22, "O12": -1.24, "O14": -1.24, "O16": -1.22}, "homo_lumo_gap_eV": {"r²SCAN+rVV10": 5.24, "HSE06-D3(BJ)": 6.6}, "positions_Å": "Hf1 8.20 7.63 9.77; O2 6.32 7.29 10.85; C3 6.89 6.46 11.62; O4 8.12 6.22 11.47; H5 6.32 5.97 12.42; O6 6.88 7.64 8.01; C7 7.12 6.42 7.80; O8 7.91 5.80 8.59; H9 6.66 5.89 6.96; O10 10.28 6.92 9.85; C11 10.58 7.66 8.87; O12 9.68 8.38 8.34; H13 11.60 7.68 8.47; O14 8.89 9.03 11.31; C15 8.20 9.96 10.79; O16 7.51 9.72 9.76; H17 8.21 10.96 11.23"}, {"state": "HfF₄", "formula": "HfF₄", "bonded_neighbours_Å": {"Hf1": "F5 1.89, F2 1.89, F4 1.89, F3 1.89"}, "bader_charges_e": {"Hf1": 2.78, "F5": -0.69}}]}, "run_times": ["r²SCAN+rVV10 relaxation in our DFT code, with the learned potential PET-MAD choosing the steps, 18 runs (160 to 177 atoms): 95 to 513 s each on 16 vCPUs (AMD EPYC, AMD EPYC 9755, Intel Xeon).", "r²SCAN+rVV10 single point in our DFT code, with a search for lower electronic states, 18 runs (160 to 177 atoms): 196 to 1,005 s each on 16 vCPUs (AMD EPYC, AMD EPYC 9755, Intel Xeon, Intel Xeon 6975P-C).", "search for low forms with the learned potential PET-MAD and D3(BJ), 11 runs (160 to 177 atoms): 2,491 to 8,998 s each on 16 vCPUs (AMD EPYC, Intel Xeon).", "search for low forms with the learned potential PET-MAD and D3(BJ) (165 atoms): 3,298 s on 32 vCPUs (AMD EPYC).", "rev-vdW-DF2 single point in our DFT code, with a search for lower electronic states, 5 runs (160 to 177 atoms): 101 to 369 s each on 16 vCPUs (AMD EPYC, AMD EPYC 9755, Intel Xeon).", "RPBE single point in our DFT code, with a search for lower electronic states, 5 runs (160 to 177 atoms): 76 to 244 s each on 16 vCPUs (AMD EPYC, AMD EPYC 9755, Intel Xeon).", "HSE06-D3(BJ) single point in our DFT code, with a search for lower electronic states, 3 runs (165 to 177 atoms): 26 to 34 s each on one H100.", "ωB97M-V single point in our DFT code, with a search for lower electronic states, 3 runs (165 to 177 atoms): 86 to 112 s each on one H100.", "search for a molecule's low forms with the learned potential OrbMol-v2, 4 runs (2 to 17 atoms): 11 to 76 s each on 8 vCPUs (AMD EPYC, Intel Xeon).", "r²SCAN+rVV10 relaxation of a molecule in our DFT code, with the learned potential OrbMol-v2 choosing the steps, 5 runs (2 to 17 atoms): 12 to 52 s each on 16 vCPUs (AMD EPYC).", "r²SCAN+rVV10 single point of a molecule in our DFT code, with a search for lower electronic states, 3 runs (2 to 5 atoms): 32 to 57 s each on 8 vCPUs (AMD EPYC).", "rev-vdW-DF2 single point of a molecule in our DFT code, with a search for lower electronic states, 3 runs (2 to 5 atoms): 18 to 22 s each on 8 vCPUs (AMD EPYC).", "RPBE single point of a molecule in our DFT code, with a search for lower electronic states, 3 runs (2 to 5 atoms): 9 to 13 s each on 8 vCPUs (AMD EPYC).", "HSE06-D3(BJ) single point of a molecule in our DFT code, with a search for lower electronic states, 2 runs (2 to 5 atoms): 19 to 28 s each on 8 vCPUs (AMD EPYC).", "ωB97M-V single point of a molecule in our DFT code, with a search for lower electronic states, 2 runs (2 to 5 atoms): 66 to 72 s each on 8 vCPUs (AMD EPYC).", "HSE06-D3(BJ) single point in our DFT code, with a search for lower electronic states, 2 runs (160 atoms): 26 to 27 s each on one H200.", "ωB97M-V single point in our DFT code, with a search for lower electronic states, 2 runs (160 atoms): 71 to 72 s each on one H200.", "r²SCAN+rVV10 single point of a molecule in our DFT code, with a search for lower electronic states, 2 runs (17 atoms): 47 to 55 s each on 16 vCPUs (AMD EPYC).", "rev-vdW-DF2 single point of a molecule in our DFT code, with a search for lower electronic states (17 atoms): 29 s on 16 vCPUs (AMD EPYC).", "RPBE single point of a molecule in our DFT code, with a search for lower electronic states (17 atoms): 20 s on 16 vCPUs (AMD EPYC).", "HSE06-D3(BJ) single point of a molecule in our DFT code, with a search for lower electronic states, 2 runs (5 to 17 atoms): 11 s each on one H200.", "ωB97M-V single point of a molecule in our DFT code, with a search for lower electronic states, 2 runs (5 to 17 atoms): 17 to 30 s each on one H100.", "r²SCAN+rVV10 single point of the bulk crystal in our DFT code, with a search for lower electronic states (30 atoms): 32 s on 16 vCPUs (AMD EPYC).", "rev-vdW-DF2 single point of the bulk crystal in our DFT code, with a search for lower electronic states (30 atoms): 13 s on 16 vCPUs (AMD EPYC).", "RPBE single point of the bulk crystal in our DFT code, with a search for lower electronic states (30 atoms): 12 s on 16 vCPUs (AMD EPYC).", "HSE06-D3(BJ) single point of the bulk crystal in our DFT code, with a search for lower electronic states (30 atoms): 26 s on one H200.", "ωB97M-V single point of the bulk crystal in our DFT code, with a search for lower electronic states (30 atoms): 43 s on one H200."]}